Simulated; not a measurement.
{"formula": "BeO", "space_group": "P6_3mc", "property": "a dopant's or impurity's charge states, levels and formation energy", "of": {"defect": "interstitial F"}, "series": ["Guests between the atoms in BeO (P6_3mc)", "F between the atoms in different crystals"], "results": {"r²SCAN": {"method": {"name": "r²SCAN supercell at one k-point, searched from several starting structures in PBEsol, corrected for its size, and set against HSE06's band edges, with the energies of the states that are stable or nearly so from a larger supercell of 224 atoms", "program": "VASP 6.6.1 for the supercells and the alignment of the band edges, and our DFT code for the host's permittivities, gap in HSE06 and competing phases, with our own scripts for the search, the relaxations and the size correction", "known_error": "As it's run here, against 10 measured levels of interstitials (all in Si or Ge), this method was 0.08 eV off on average, or 7% of the gap (18% at worst), where guessing mid-gap is 27% off. Any that it didn't find in the gap (2) count as at its edge. That passed our mark. The tests of the method as it's run here weren't blind: the calculation, and our rules for which values count, were refined after results on those cases had been seen, though nothing was fitted to them. Formation energies were checked only for 8 interstitial 3d metals in Si, and were 0.43 eV (16%) from measured ones on average, and mostly too low.", "formation_energies": "They are VASP's, all shifted by under 0.01 eV, which is our DFT code's difference from it on single points at a charge of −1, each with its own elements. That is because VASP's PAW files here are lighter."}, "values": {"host_band_gap_in_HSE06_eV": 9.56, "stable_charges": [1, -1], "further_charges_may_be_stable": true, "transition_levels": [{"charges": "+1/-1", "above_valence_band_eV": 3.31, "below_conduction_band_eV": 6.26}], "formation_energy_with_fermi_level_at_valence_band_top_eV": {"+1": 3.06, "0": 6.53, "-1": 9.68}, "formation_energy_with_fermi_level_in_mid_gap_eV": 4.9, "growth_for_these_energies": {"favours_the_defect": "most", "chemical_potentials_from_elements_at_0_K_eV": {"F": -2.83}, "in_equilibrium_with": ["O₂ gas at 1000 K and 1 bar", "solid BeF₂ from the Materials Project"]}, "capture_of_a_carrier": {"charge_before": 0, "captures": "electron", "zero_phonon_line_eV": 6.42, "relaxation_energy_eV": 2.85, "mean_phonon_energy_meV": 89, "huang_rhys_factor": 31.9, "classical_barrier_to_nonradiative_capture_eV": 1.12, "emission_peak_if_radiative_eV": 3.57, "emission_width_at_300_K_eV": 1.23}}, "bader_charges": {"method": "Bader's partition of r²SCAN's density in our DFT code, on VASP's structures and spins, in units of e. They are usually much smaller than formal charges.", "by_the_cell's_charge": {"+2": {"guest": -0.94, "nearest_neighbours": [{"element": "Be", "count": 4, "mean_charge": 1.76, "in_the_perfect_crystal": 1.76}]}, "+1": {"guest": -0.93, "nearest_neighbours": [{"element": "Be", "count": 3, "mean_charge": 1.76, "in_the_perfect_crystal": 1.76}]}, "−1": {"guest": -0.97, "nearest_neighbours": [{"element": "Be", "count": 3, "mean_charge": 1.77, "in_the_perfect_crystal": 1.76}]}}}, "second_code": {"method": "Our DFT code repeated the stable states in r²SCAN as single points on VASP's structures and spins, with its own PAW files and its own energies of the elements. It then searched each for a lower electronic state, with the spin free and the atoms held. The structures, the band edges, any change in a larger supercell and any hydrogen-like estimate are taken from the first calculation, so those aren't checked.", "levels_above_valence_band": {"(+1/−1)": {"VASP_eV": 3.31, "dft_eV": 3.31, "difference_as_percent_of_the_gap": 0.0}}, "formation_energy_from_the_elements_in_mid_gap": {"VASP_eV": 2.06, "dft_eV": 2.06, "difference_as_percent": 0.1}, "search_by_charge": {"+2": "It found no state more than 0.05 eV lower.", "+1": "It found no state more than 0.05 eV lower.", "−1": "It found no state more than 0.05 eV lower."}}, "g0w0": {"method": "Our DFT code ran G₀W₀ from r²SCAN, without spin–orbit coupling, on the host's own cell, with a k-mesh of 5×5×3, and on the defect's closed shells, with the supercell's 104 sites and one k-point. A closed shell's quasiparticle gives the level with the atoms held, and our own code corrects that for the cell's size, taking its charge as a point. VASP's energy of the relaxation that follows is added where an electron leaves, and subtracted where one arrives. A level that takes several electrons at once is the mean of its steps. These levels weren't converged in the cell's size or checked against measurements, and a d or f level can depend strongly on the functional from which G₀W₀ starts.", "host's_gap_eV": 11.27, "levels": {"(+1/−1)": {"r²SCAN's_level_as_percent_of_HSE06's_gap": 35, "G₀W₀'s_level_above_its_valence_band_eV": 3.82, "as_percent_of_its_gap": 34, "steps": [{"from_charge": 1, "to_charge": 0, "G₀W₀'s_level_with_the_atoms_held_eV": 9.57, "r²SCAN's_relaxation_energy_eV": 4.99, "change_in_a_larger_supercell_eV": -0.02}, {"from_charge": -1, "to_charge": 0, "G₀W₀'s_level_with_the_atoms_held_eV": 0.9, "r²SCAN's_relaxation_energy_eV": 2.1, "change_in_a_larger_supercell_eV": 0.07}]}}}}, "HSE06": {"method": {"name": "HSE06 supercell at one k-point, with the atoms relaxed from where r²SCAN left them after a search in PBEsol, and corrected for its size, with r²SCAN's changes of energy in a larger supercell of 224 atoms", "program": "Our DFT code, after the semilocal runs in VASP 6.6.1, with our own scripts for the search, the relaxations and the size correction", "known_error": "As it's run here, against 9 measured levels of interstitials (all in Si or Ge), this method was 0.13 eV off on average, or 12% of the gap (28% at worst), where guessing mid-gap is 26% off. Any that it didn't find in the gap (2) count as at its edge. That missed our pass mark, since it lacked over a fifth of the levels. It gave no value for 1 more. The tests of the method as it's run here weren't blind: the calculation, and our rules for which values count, were refined after results on those cases had been seen, though nothing was fitted to them."}, "values": {"host_band_gap_eV": 9.56, "stable_charges": [1, -1], "further_charges_may_be_stable": true, "transition_levels": [{"charges": "+1/-1", "above_valence_band_eV": 3.3, "below_conduction_band_eV": 6.26}]}}, "DD-RSH-CAM": {"method": {"name": "DD-RSH-CAM supercell at one k-point, with the atoms relaxed from where r²SCAN left them after a search in PBEsol, and corrected for its size, with r²SCAN's changes of energy in a larger supercell of 224 atoms", "program": "Our DFT code, after the semilocal runs in VASP 6.6.1, with our own scripts for the search, the relaxations and the size correction", "known_error": "As it's run here, against 9 measured levels of interstitials (all in Si or Ge), this method was 0.23 eV off on average, or 20% of the gap (54% at worst), and mostly too high, where guessing mid-gap is 26% off. Any that it didn't find in the gap (2) count as at its edge. That missed our pass mark, since it lacked over a fifth of the levels. It gave no value for 1 more. The tests of the method as it's run here weren't blind: the calculation, and our rules for which values count, were refined after results on those cases had been seen, though nothing was fitted to them."}, "values": {"host_band_gap_eV": 11.66, "stable_charges": [1, -1], "further_charges_may_be_stable": true, "transition_levels": [{"charges": "+1/-1", "above_valence_band_eV": 4.74, "below_conduction_band_eV": 6.92}]}}}, "agreement": "The functionals r²SCAN, HSE06 and DD-RSH-CAM agree that this defect can turn positive (a donor level) or negative (an acceptor level), and that it is stable at a charge of +1 and −1. A level counts here however deep it is, and needn't dope the crystal. Further charges may be stable in each. The one level that can be compared is (+1/−1): r²SCAN, HSE06 and DD-RSH-CAM put it 35%, 35% and 41% of the way up their gaps, and differ by 6% of the gap. These results aren't independent: the hybrids start from r²SCAN's structures and spins, or from each other's, and try no other charge, and r²SCAN takes HSE06's band edges.", "formation_energy_from_the_elements_in_mid_gap": {"about": "The guest comes from its element at 0 K, and any atom that it replaces returns to its own, so no compound limits their chemical potentials. The Fermi level is in the middle of HSE06's gap, and each method has its own lowest charge there. The elements have r²SCAN's structures and magnetic orders in each method, but for weak moments and moves worth under 0.05 eV, and any change that r²SCAN found in a larger supercell is added in each. Unless it's noted otherwise, the r²SCAN and rev-vdW-DF2 values are VASP's, shifted by our DFT code's difference from it on single points in r²SCAN. The HSE06 value comes from the same code and supercells as its levels, with no dispersion forces. The rev-vdW-DF2 value comes from single points in VASP on r²SCAN's structures and spins, at each charge within 0.5 eV of the lowest in r²SCAN. HSE06's and rev-vdW-DF2's formation energies haven't been checked against measurements.", "r²SCAN": {"program": "VASP, shifted towards our DFT code", "charge": -1, "energy_eV": 2.06}, "HSE06": {"program": "our DFT code", "charge": -1, "energy_eV": 2.09, "by_charge_with_fermi_level_at_valence_band_top_eV": {"+1": 0.27, "−1": 6.87}}, "rev-vdW-DF2": {"program": "VASP, shifted towards our DFT code", "charge": -1, "energy_eV": 2.15}, "agreement": {"on_the_sign": "they agree", "spread_eV": 0.09, "spread_as_percent_of_the_mean_size": 4}}, "explaining_quantities": {"about": "These are for the first supercell, and the charges that came out stable, except those whose energy is only an estimate. Each functional relaxes from the last one's structure, and stops once it's predicted to gain under 8 meV more (16 in r²SCAN, after its first step), so distances may be a few hundredths of an Å off its own minimum, or still the last one's. One k-point can split bonds that should be equal, by as much as 6% for a soft centre in a narrow gap, and so a splitting of that size doesn't show a real distortion. A guest's move off its site may be false too. Orbitals are Kohn–Sham ones at the supercell's one k-point, which misses the band edges, and count from that functional's own valence-band top with no correction for the cell's charge, so they aren't transition levels. The nearest atoms needn't all be bonded.", "host_band_edges_on_r²SCAN's_structure_with_the_mean_potentials_aligned": {"r²SCAN": {"valence_band_top_eV": 0.0, "conduction_band_bottom_eV": 8.57}, "HSE06": {"valence_band_top_eV": -0.89, "conduction_band_bottom_eV": 8.67}}, "host_static_permittivity_in_r²SCAN_principal_values": [6.7, 6.7, 7.5], "r²SCAN": {"moments_and_shares": "within VASP's atomic spheres", "by_charge": {"+2": {"is_settled": false, "nearest_atoms_Å": {"Be": [1.68, 1.71, 1.87, 1.95]}, "largest_move_of_a_host_atom_Å": 2.18, "the_cell's_moment_μB": 1, "moment_on_the_guest_μB": 0.0, "highest_filled_orbital": {"eV": -0.26, "percent_on_the_guest": 1}, "lowest_empty_orbital": {"eV": 0.52, "percent_on_the_guest": 0}}, "+1": {"nearest_atoms_Å": {"Be": [1.67, 1.77, 1.81, 2.12]}, "largest_move_of_a_host_atom_Å": 1.91, "the_cell's_moment_μB": 0, "highest_filled_orbital": {"eV": 0.31, "percent_on_the_guest": 0}, "lowest_empty_orbital": {"eV": 6.65, "percent_on_the_guest": 2}}, "-1": {"nearest_atoms_Å": {"Be": [1.58, 1.58, 1.58], "O": [2.09]}, "largest_move_of_a_host_atom_Å": 0.24, "the_cell's_moment_μB": 0, "highest_filled_orbital": {"eV": 0.53, "percent_on_the_guest": 27}, "lowest_empty_orbital": {"eV": 9.16, "percent_on_the_guest": 0}}}}, "HSE06": {"moments_and_shares": "Hirshfeld's and Voronoi's, in our DFT code", "by_charge": {"+2": {"is_settled": false, "nearest_atoms_Å": {"Be": [1.65, 1.7, 1.89, 1.99]}, "largest_move_of_a_host_atom_Å": 2.19, "the_cell's_moment_μB": 1, "moment_on_the_guest_μB": 0.0, "highest_filled_orbital": {"eV": -0.3, "percent_on_the_guest": 0}, "lowest_empty_orbital": {"eV": 2.0, "percent_on_the_guest": 0}}, "+1": {"nearest_atoms_Å": {"Be": [1.67, 1.77, 1.8, 2.13]}, "largest_move_of_a_host_atom_Å": 1.92, "the_cell's_moment_μB": 0, "highest_filled_orbital": {"eV": 0.25, "percent_on_the_guest": 0}, "lowest_empty_orbital": {"eV": 8.88, "percent_on_the_guest": 5}}, "-1": {"nearest_atoms_Å": {"Be": [1.58, 1.58, 1.58], "O": [2.09]}, "largest_move_of_a_host_atom_Å": 0.24, "the_cell's_moment_μB": 0, "highest_filled_orbital": {"eV": 0.4, "percent_on_the_guest": 22}, "lowest_empty_orbital": {"eV": 10.16, "percent_on_the_guest": 0}}}}, "DD-RSH-CAM": {"moments_and_shares": "Hirshfeld's and Voronoi's, in our DFT code", "by_charge": {"+3": {"is_settled": false, "nearest_atoms_Å": {"Be": [1.69, 1.71, 1.94, 1.94]}, "largest_move_of_a_host_atom_Å": 2.01, "the_cell's_moment_μB": 2, "moment_on_the_guest_μB": 0.0, "highest_filled_orbital": {"eV": -0.35, "percent_on_the_guest": 0}, "lowest_empty_orbital": {"eV": 4.92, "percent_on_the_guest": 0}}, "+2": {"is_settled": false, "nearest_atoms_Å": {"Be": [1.63, 1.69, 1.92, 2.05]}, "largest_move_of_a_host_atom_Å": 2.2, "the_cell's_moment_μB": 1, "moment_on_the_guest_μB": 0.0, "highest_filled_orbital": {"eV": -0.34, "percent_on_the_guest": 0}, "lowest_empty_orbital": {"eV": 4.8, "percent_on_the_guest": 0}}, "+1": {"nearest_atoms_Å": {"Be": [1.66, 1.77, 1.8, 2.15]}, "largest_move_of_a_host_atom_Å": 1.92, "the_cell's_moment_μB": 0, "highest_filled_orbital": {"eV": 0.04, "percent_on_the_guest": 0}, "lowest_empty_orbital": {"eV": 11.47, "percent_on_the_guest": 6}}, "-1": {"nearest_atoms_Å": {"Be": [1.56, 1.56, 1.56], "O": [2.08]}, "largest_move_of_a_host_atom_Å": 0.24, "the_cell's_moment_μB": 0, "highest_filled_orbital": {"eV": 0.2, "percent_on_the_guest": 14}, "lowest_empty_orbital": {"eV": 12.31, "percent_on_the_guest": 0}}}}}, "structure": {"host": {"relaxed_in": "r²SCAN", "relaxed_by": "our DFT code", "cell": {"a": 2.691, "c": 4.371}, "sites": [["Be", "2b", "1/3", "2/3", 0], ["O", "2b", "1/3", "2/3", 0.3777]], "starting_structure": "a measured one from the Crystallography Open Database"}, "defect_in_r²SCAN": {"supercell_vectors_Å": [[6.727, 6.991, 0.0], [-2.691, 9.321, 0.0], [4.036, 2.33, 8.741]], "the_16_nearest_atoms_from_the_guest_by_charge_Å": {"+2, not settled": [["Be", -1.27, -0.89, 0.65], ["Be", 1.39, -0.82, 0.56], ["Be", -0.11, 1.78, 0.58], ["Be", -0.13, 0.03, -1.95], ["O", -2.28, 0.33, 0.28], ["O", 1.18, -2.29, -0.03], ["O", 1.22, -0.74, 2.14], ["O", 2.58, 0.04, -0.03], ["O", 1.21, -0.74, -2.22], ["O", 1.2, 2.35, -0.03], ["O", -0.14, 1.59, 2.15], ["O", -1.47, -2.27, -0.02], ["O", -0.15, 1.57, -2.21], ["Be", -0.1, 0.04, 2.72], ["O", -1.44, -0.76, 2.19], ["O", -1.47, -0.75, -2.26]], "+1": [["Be", -0.17, 0.09, -1.66], ["Be", 1.3, 0.94, 0.76], ["Be", -0.18, -1.63, 0.77], ["Be", -1.76, 1.0, 0.63], ["O", -1.01, 0.55, 1.88], ["O", 1.15, 0.9, -2.02], ["O", -0.21, -1.46, -2.02], ["O", 2.52, 0.1, 0.19], ["O", 1.15, -2.25, 0.19], ["O", -1.54, 0.88, -1.98], ["O", 1.14, 2.42, 0.2], ["O", -1.55, -2.19, 0.19], ["O", 1.26, 0.87, 2.37], ["O", -0.13, -1.56, 2.38], ["Be", 2.5, 0.11, -1.47], ["Be", 1.14, -2.24, -1.46]], "-1": [["Be", 1.31, 0.74, -0.48], ["Be", -1.29, 0.77, -0.49], ["Be", -0.01, -1.5, -0.48], ["O", 1.52, -0.87, -1.15], ["O", -1.51, -0.87, -1.15], ["O", -0.01, 1.75, -1.15], ["O", -1.44, 0.84, 1.3], ["O", 0.0, -1.67, 1.3], ["O", 1.45, 0.83, 1.3], ["Be", -1.35, -0.77, 1.73], ["Be", 0.0, 1.56, 1.73], ["Be", 1.35, -0.79, 1.73], ["Be", 1.38, -0.8, -2.7], ["Be", 0.0, 1.6, -2.71], ["Be", -1.38, -0.8, -2.71], ["Be", -2.73, -1.58, -0.51]]}}}, "notes": {"on all the methods": ["Charges from +3 to −1 were calculated, in a supercell of 104 atoms whose images lie 9.7 Å apart. There, at one mean-value k-point, away from Γ, VASP relaxed 75 defect structures with PBEsol, and then, with r²SCAN, the best at each charge that the defect held. A relaxation stops, often at its first step in the second functional, once it is predicted to gain under 4 meV more in the first or 8 meV in the second (16 after its first step), and that gain is counted. One that runs out of steps may have up to 50 meV left. The size correction (after Kumagai and Oba) uses a static permittivity of 6.7 to 7.5 by axis. Of the structures in PBEsol, 48 began from random places, at charges of +2, +1, 0 and −1, and eleven of these came to no usable end. Where PBEsol left other forms near the best there, the lowest few were relaxed in r²SCAN too. Last, six in PBEsol began from the best structure of a nearby charge. That stage, with its finds carried to nearby charges, lowered the first supercell's own state by 1.57 eV at +3 and 0.09 eV at +1.", "Only its likeliest places and some random ones were calculated, so a lower one may have been missed.", "A guest that takes a host atom's site, and leaves that atom between the others, can count as this defect too, but the search often misses such forms. The values aren't compared with those of the two as separate defects, which may cost less.", "Only the nearest neighbours are listed, so longer bonds may be left out.", "Every value leaves out spin–orbit coupling, which in r²SCAN hardly changes the host's gap.", "The host was relaxed with its symmetry kept. On a coarser k-mesh that both codes took, VASP's gap with the supercell's PAW files differs from our DFT code's in HSE06 by +0.000 eV (+0.0%), and in DD-RSH-CAM by −0.006 eV (−0.1%).", "DD-RSH-CAM's share of exact exchange comes from the electronic permittivity in r²SCAN, and wasn't made self-consistent. Fitted to the screening in the random-phase approximation on r²SCAN's bands, its inverse range is 1.55 Å⁻¹.", "The search can still miss a lower structure. In 91 settled defects of a random sample, twelve further random starting structures at each charge that they held lowered the least energy at some Fermi level by over 0.1 eV in 11, in r²SCAN's first supercell. The median of those falls was 0.4 eV (17% of the gap), and the largest 1.9 eV. Counting unstable charges too, 27 of 424 states fell by over 0.1 eV. This record's values include no such further random structures.", "At a charge of +1, the stage with random starts replaced the search's earlier state, for a gain of under 0.5 eV. That earlier state didn't go on to any larger supercell or hybrid, where it could be the lower. ", "To scale any error here, 0.1 eV is 1% of this crystal's gap in HSE06. The tests and other runs of ours that the methods' notes cite mostly used earlier builds of the programs."], "on r²SCAN": ["Aligned by the mean electrostatic potential, HSE06's valence-band top lies 0.89 eV below r²SCAN's, and its conduction-band bottom 0.10 eV above r²SCAN's, whose gap is 8.57 eV with the supercell's settings. Unless it is said below, a deep level stays put while those edges move, so its depth changes by that edge's shift.", "With r²SCAN, VASP also relaxed the states that are stable or nearly so in a larger supercell, of 224 atoms whose images lie 12.5 Å apart, and corrected them likewise. That changed their energies by −0.20 eV at +2, −0.12 eV at +1, −0.13 eV at 0 and −0.06 eV at −1. The results include those changes, while the structures and the relaxation that follows a capture are the first cell's. Any other charge takes the change of the nearest one that was repeated. Counting from the valence-band top, the first cell alone gave (+2/+1) at 0.48 eV; (+1/−1) at 3.28 eV. Not all of that is settled.", "The level (+1/−1) takes more than one electron at once (negative U), and there the charge 0 lies 0.16 eV higher.", "At a charge of −1, it has 3 Be at 1.58 Å. At a charge of +1, it has 3 Be at 1.67 to 1.81 Å, and one O atom has moved 1.9 Å away from it, and two O have formed a bond of 1.41 Å. At a charge of +2, with one unpaired electron and 67% of the atoms' spin on two O, it has 4 Be at 1.68 to 1.95 Å, and one O atom has moved 2.2 Å away from it, and two O have formed a bond of 1.33 Å.", "From its element at 0 K, whatever else that would form, it costs 2.83 eV less.", "At a charge of 0 the defect can capture an electron from the conduction-band bottom, which frees 6.42 eV. The atoms then move, by 4.7 amu^½ Å in mass-weighted distance, and give 2.85 eV to phonons, so the emission peaks at 3.57 eV. Of that relaxation, 0.45 eV is the correction for the cell's size, mostly for the ions' polarisation beyond it. The motion and its forces are only those within the cell. By the forces that set off that motion, the phonons' mean energy is 89 meV, and so the Huang–Rhys factor is 32. That makes the band 1.19 eV wide at half its height in the cold, and 1.23 eV at 300 K. The two states' parabolas cross 1.1 eV up, which is the classical barrier to capture without light. Any error in HSE06's gap passes into these energies. This capture is at the level (0/−1), 3.15 eV above the valence-band top and 6.42 eV below the conduction-band bottom. That isn't among the levels above, since the state at a charge of 0 misses being stable by 0.16 eV where it comes nearest. In that state, with one unpaired electron and 67% of the atoms' spin on one O, it has 2 Be at 1.50 to 1.58 Å, and one O atom has moved 0.8 Å away from it. Stiff modes rule the phonons' mean energy, so the Huang–Rhys factor is a lower bound. In our tests of an earlier version of this method in GaN, emission peaks were 0.15 to 0.9 eV too low, or 4 to 26% of its gap.", "At a charge of +2 the last hole lies on the host, is repelled by the defect, and is bound by less than the valence-band top moves from r²SCAN to HSE06, so that charge isn't counted. Whether a charge more positive than +1 is stable isn't known, since that turns on an energy that this method can't give.", "These numbers aren't settled, and are only for information. With the Fermi level at the valence-band top, the formation energy came out at 3.47 eV at a charge of +3 and 2.50 eV at +2. Counted from the valence-band top, the runs put the level (+2/+1) at 0.56 eV.", "F₂ and O₂ are taken as no richer than at 1000 K and 1 bar, and all else is at 0 K.", "HSE06 often makes so wide a gap too narrow, by a few tenths of an eV or, in the widest, by over 2 eV, so levels may lie further from one edge or both than is given, and one just inside the true gap may be missed. The edges' error also passes into the formation energies of charged states, and of those with a shallow or localised carrier.", "The chemical potentials rest on energies at 0 K in r²SCAN, by our DFT code, of the elements, the host and any competing phases, each relaxed within its symmetry and searched for lower magnetic states in small cells. Those phases were picked from lists of known and predicted crystals by earlier calculations and learned potentials' estimates, so one may have been missed. Unmeasured cells that seem to be only the host with a little of the guest weren't counted.", "Between the charges +2 and +1 this F's Bader charge changes by only 0.01 e, so the carriers that make that difference probably lie mostly on the host's atoms.", "Between the charges +1 and −1 this F's Bader charge changes by only 0.04 e, so the carriers that make that difference probably lie mostly on the host's atoms.", "At a charge of +2 and +1 it has in effect taken one O's site in the first supercell, so the atom without a site is the host's."], "on HSE06": ["Our DFT code then relaxed the perfect cell and five of the defect's structures in HSE06, on the same lattice. The perfect cell's atoms hardly moved. The valence-band top and the gap of 9.56 eV are HSE06's by our DFT code for the crystal's own cell, whose atoms were relaxed likewise, but on a k-mesh and with its symmetry kept. That hardly changed the gap.", "A charge of +2 isn't counted, since in r²SCAN the last carrier at +2 lies on the host, and is repelled by the defect.", "At each structure's end our DFT code searched for a lower electronic state, with the net spin free. The atoms were held in that search, so it can miss a state that is lower only once they have moved. For the states that count it found none more than 0.03 eV lower.", "With r²SCAN, VASP also relaxed the states that are stable or nearly so in a larger supercell, of 224 atoms whose images lie 12.5 Å apart, and corrected them likewise. That changed their energies by −0.20 eV at +2, −0.12 eV at +1, −0.13 eV at 0 and −0.06 eV at −1. HSE06 wasn't run in that cell, and its energies at those charges are given the same changes. Any other charge takes the change of the nearest one that was repeated.", "As the Fermi level rises through the gap, the defect's charge seems to go from +2 to +1, then −1. (+2/+1) isn't settled, and came out 0.36 eV above the valence-band top and 9.20 eV below the conduction-band bottom. (+1/−1) lies 3.30 eV above the valence-band top and 6.26 eV below the conduction-band bottom. It takes more than one electron at once (negative U), and there the charge 0 lies 0.25 eV higher.", "Counting from the valence-band top, the study from r²SCAN's energies, in the same gap, has (+2/+1) at 0.56 eV; (+1/−1) at 3.31 eV. Not all of that study's levels are settled.", "At a charge of −1, it has 3 Be at 1.58 Å. At a charge of +1, it has 3 Be at 1.67 to 1.80 Å, and one O atom has moved 1.9 Å away from it, and two O have formed a bond of 1.37 Å. At a charge of +2, with one unpaired electron and 77% of the atoms' spin on two O, it has 4 Be at 1.65 to 1.99 Å, and one O atom has moved 2.2 Å away from it, and two O have formed a bond of 1.29 Å.", "The defect's own relaxation in HSE06 gained 0.53 eV at +3, 0.08 eV at +2, 0.03 eV at +1, 0.06 eV at 0 and 0.00 eV at −1.", "The following capture's numbers are only for information, and aren't settled, since one of its two states isn't counted as stable. At a charge of 0 the defect can capture an electron from the conduction-band bottom, which frees 6.51 eV. The atoms then move, by 5.0 amu^½ Å in mass-weighted distance, and give 3.12 eV to phonons, so the emission peaks at 3.39 eV. Of that relaxation, 0.44 eV is the correction for the cell's size, mostly for the ions' polarisation beyond it. The motion and its forces are only those within the cell. By the forces that set off that motion, the phonons' mean energy is 83 meV, and so the Huang–Rhys factor is 38. That makes the band 1.20 eV wide at half its height in the cold, and 1.25 eV at 300 K. The two states' parabolas cross 0.92 eV up, which is the classical barrier to capture without light. Any error in HSE06's gap passes into these energies. This capture is at the level (0/−1), 3.06 eV above the valence-band top and 6.51 eV below the conduction-band bottom. That isn't among the levels above, since the state at a charge of 0 misses being stable by 0.25 eV where it comes nearest. In that state, with one unpaired electron and 69% of the atoms' spin on one O, it has 2 Be at 1.52 Å and 1 O at 1.84 Å, and one O atom has moved 0.8 Å away from it.", "HSE06 often makes so wide a gap too narrow, by a few tenths of an eV or, in the widest, by over 2 eV, so levels may lie further from one edge or both than is given, and one just inside the true gap may be missed.", "The search can miss holes that are trapped on separate anions, and the hybrid was given a further start for them only where its notes say so, on one choice of atoms. So a state with several holes may lie lower than any here, by some tenths of an eV or more, which would move or add levels on the valence band's side.", "At a charge of +2 and +1 it has in effect taken one O's site in the first supercell, so the atom without a site is the host's."], "on DD-RSH-CAM": ["Our DFT code then relaxed the perfect cell and five of the defect's structures in DD-RSH-CAM, on the same lattice. The perfect cell's atoms hardly moved. The valence-band top and the gap of 11.66 eV are DD-RSH-CAM's by our DFT code for the crystal's own cell, whose atoms were relaxed likewise, but on a k-mesh and with its symmetry kept. That narrowed the gap by 0.01 eV. DD-RSH-CAM's share of exact exchange falls from 100% at short range to 34% at long range, which is the inverse of the crystal's electronic permittivity, and is half way between at 0.3 Å.", "A charge of +3 or +2 isn't counted, since in r²SCAN the last carrier at +2 lies on the host, and is repelled by the defect.", "At each structure's end our DFT code searched for a lower electronic state, with the net spin free. The atoms were held in that search, so it can miss a state that is lower only once they have moved. For the states that count it found none more than 0.03 eV lower.", "With r²SCAN, VASP also relaxed the states that are stable or nearly so in a larger supercell, of 224 atoms whose images lie 12.5 Å apart, and corrected them likewise. That changed their energies by −0.20 eV at +2, −0.12 eV at +1, −0.13 eV at 0 and −0.06 eV at −1. DD-RSH-CAM wasn't run in that cell, and its energies at those charges are given the same changes. Any other charge takes the change of the nearest one that was repeated.", "As the Fermi level rises through the gap, the defect's charge seems to go from +3 to +2, then +1, then −1. (+3/+2) isn't settled, and came out 1.19 eV above the valence-band top and 10.47 eV below the conduction-band bottom. (+2/+1) isn't settled, and came out 1.67 eV above the valence-band top and 9.99 eV below the conduction-band bottom. (+1/−1) lies 4.74 eV above the valence-band top and 6.92 eV below the conduction-band bottom. It takes more than one electron at once, but there the charge 0 lies 0.08 eV higher, so near that a negative U isn't shown.", "Counting from the valence-band top, the study from r²SCAN's energies, in HSE06's gap of 9.6 eV, has (+2/+1) at 0.56 eV; (+1/−1) at 3.31 eV. That puts (+2/+1) 9.00 eV and (+1/−1) 6.26 eV below HSE06's conduction-band bottom. Not all of that study's levels are settled.", "At a charge of −1, it has 3 Be at 1.56 Å. At a charge of +1, it has 3 Be at 1.66 to 1.80 Å, and one O atom has moved 1.9 Å away from it, and two O have formed a bond of 1.38 Å. At a charge of +2, with one unpaired electron and 83% of the atoms' spin on two O, it has 3 Be at 1.63 to 1.92 Å, and one O atom has moved 2.2 Å away from it, and two O have formed a bond of 1.26 Å. At a charge of +3, with two unpaired electrons and 87% of the atoms' spin on two O, it has 4 Be at 1.69 to 1.94 Å, and one O atom has moved 2.0 Å away from it, and two O have formed a bond of 1.16 Å.", "The defect's own relaxation in DD-RSH-CAM gained 1.13 eV at +3, 0.22 eV at +2, 0.06 eV at +1, 0.10 eV at 0 and 0.02 eV at −1.", "The following capture's numbers are only for information, and aren't settled, since one of its two states isn't counted as stable. At a charge of 0 the defect can capture an electron from the conduction-band bottom, which frees 7.00 eV. The atoms then move, by 4.9 amu^½ Å in mass-weighted distance, and give 3.20 eV to phonons, so the emission peaks at 3.80 eV. Of that relaxation, 0.46 eV is the correction for the cell's size, mostly for the ions' polarisation beyond it. The motion and its forces are only those within the cell. By the forces that set off that motion, the phonons' mean energy is 86 meV, and so the Huang–Rhys factor is 37. That makes the band 1.23 eV wide at half its height in the cold, and 1.28 eV at 300 K. The two states' parabolas cross 1.1 eV up, which is the classical barrier to capture without light. Any error in DD-RSH-CAM's gap passes into these energies. This capture is at the level (0/−1), 4.67 eV above the valence-band top and 7.00 eV below the conduction-band bottom. That isn't among the levels above, since the state at a charge of 0 misses being stable by 0.08 eV where it comes nearest. In that state, with one unpaired electron and 74% of the atoms' spin on one O, it has 2 Be at 1.52 Å, and one O atom has moved 0.8 Å away from it.", "In our tests on oxides of Zn, Cd or main-group metals, DD-RSH-CAM's gap was usually wider than the measured one, in nine of them by 0.7 eV on average. So this gap may be too wide, and levels may lie nearer one edge or both than is given.", "The search can miss holes that are trapped on separate anions, and the hybrid was given a further start for them only where its notes say so, on one choice of atoms. So a state with several holes may lie lower than any here, by some tenths of an eV or more, which would move or add levels on the valence band's side.", "At a charge of +3, +2 and +1 it has in effect taken one O's site in the first supercell, so the atom without a site is the host's."]}, "run_times": ["HSE06 single point, with a search for lower states, in our DFT code, 2 runs (104 to 105 atoms): 123 to 174 s each on 8 vCPUs (AMD EPYC, Intel Xeon).", "HSE06 relaxation, with a search for lower states, in our DFT code, 6 runs (104 to 105 atoms): 90 to 2,956 s each on 8 vCPUs (AMD EPYC, Intel Xeon).", "HSE06 band edges of the host in our DFT code, 2 runs (4 atoms): 5 to 6 s each on 16 vCPUs (AMD EPYC).", "HSE06 relaxation of the host's own cell in our DFT code (4 atoms): 7 s on 8 vCPUs (AMD EPYC).", "DD-RSH-CAM single point, with a search for lower states, in our DFT code, 2 runs (104 to 105 atoms): 222 to 230 s each on 8 vCPUs (AMD EPYC, Intel Xeon).", "DD-RSH-CAM relaxation, with a search for lower states, in our DFT code, 6 runs (104 to 105 atoms): 180 to 4,721 s each on 8 vCPUs (AMD EPYC, Intel Xeon).", "DD-RSH-CAM band edges of the host in our DFT code (4 atoms): 6 s on 16 vCPUs (AMD EPYC).", "DD-RSH-CAM relaxation of the host's own cell in our DFT code (4 atoms): 14 s on 8 vCPUs (AMD EPYC).", "DD-RSH-CAM band edges of the host in our DFT code (4 atoms): 28 s on 8 vCPUs (Intel Xeon).", "HSE06 single point of a reference in our DFT code (2 atoms): 5 s on 8 vCPUs (AMD EPYC).", "r²SCAN single point, with a search for lower states, in our DFT code, 4 runs (104 to 105 atoms): 40 to 139 s each on 8 vCPUs (AMD EPYC, Intel Xeon).", "r²SCAN single point of a reference in our DFT code (2 atoms): 5 s on 8 vCPUs (AMD EPYC).", "G₀W₀ of the host in our DFT code (4 atoms): 6 s on 16 vCPUs (Intel Xeon).", "G₀W₀ of a doped supercell in our DFT code, 2 runs (105 atoms): 36 to 37 s each on 16 vCPUs (AMD EPYC)."]}